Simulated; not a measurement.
{"formula": "BiSe2", "space_group": "P1", "property": "electric field gradients and quadrupole couplings", "method": {"name": "r²SCAN+rVV10", "program": "dft", "known_error": "In our tests on 74 crystals, 83 quadrupole couplings of various elements lay typically 10% from the measured ones, and within 25% four times in five, though small ones can be far off."}, "notes": ["The gradients are for atoms at rest. Vzz is the tensor's principal value of largest size. A coupling is the size of eQVzz/h, for the isotope's tabulated quadrupole moment Q (Stone, IAEA, INDC(NDS)-0833, 2021, and for Bi arXiv:2503.19488). A site's number counts its element's sites in the structure's order. The gradients are calculated with harder PAW data than usual, which can change the gradients at elements other than Bi by about a tenth.", "Spin–orbit coupling is left out, which can move the gradients at and beside Bi. In our tests it moved some heavy elements' by next to nothing, and Bi's in Bi₂Se₃ by over half.", "The remaining notes are on the crystal's structure and ground state.", "Without spin–orbit coupling, the gap in r²SCAN+rVV10 of a compound of Pb, Bi or Po can be far wider than the real one, as it is in PbTe and Bi₂Te₃.", "With spin–orbit coupling a gap in r²SCAN+rVV10 is usually too narrow, so it needn't be nearer the real one than the gap without."], "caution": "The crystal's structure or ground state is in some doubt; see the notes after the results.", "structure": {"cell": {"a": 4.104, "b": 5.724, "c": 8.148, "alpha": 107.3, "beta": 90.48, "gamma": 89.92}, "sites": [["Bi", "1a", 0, 0, 0], ["Bi", "1a", 0.0078, 0.274, 0.5758], ["Se", "1a", 0.0612, 0.4965, 0.9145], ["Se", "1a", 0.5008, 0.9578, 0.6961], ["Se", "1a", 0.5038, 0.0323, 0.2367], ["Se", "1a", 0.5047, 0.5655, 0.4781]], "relaxed_in": "r²SCAN+rVV10", "starting_structure": "a calculated one from the Alexandria database"}, "values": {"sites": {"Bi1": {"Vzz_1e21_V_per_m2": 0.78, "asymmetry": 0.53, "Vzz_axis": "at 51° to its shortest bond (to Se)", "isotope": "209Bi", "quadrupole_coupling_size_MHz": 7.92, "highest_NQR_line_MHz": 1.29}, "Bi2": {"Vzz_1e21_V_per_m2": -35.6, "asymmetry": 0.02, "Vzz_axis": "at 18° to its shortest bond (to Se)", "isotope": "209Bi", "quadrupole_coupling_size_MHz": 363, "highest_NQR_line_MHz": 60.6}, "Se1": {"Vzz_1e21_V_per_m2": -33.3, "asymmetry": 0.43}, "Se2": {"Vzz_1e21_V_per_m2": 34.8, "asymmetry": 0.19}, "Se3": {"Vzz_1e21_V_per_m2": -20.3, "asymmetry": 0.22}, "Se4": {"Vzz_1e21_V_per_m2": 46.2, "asymmetry": 0.1}}}, "ground_state": {"method": "r²SCAN+rVV10", "program": "dft", "energy_above_hull_meV_per_atom": 104, "magnetic_order": "none"}, "notes_on_the_results": {"notes": ["By Löwdin's projections, Bi1's p orbital along the axis of Vzz holds 0.77 electrons, and the two across it 0.78 each on average; Bi2's p orbital along the axis of Vzz holds 0.84 electrons, and the two across it 0.76 each on average. These counts move charge from anions to cations, so they compare only between sites with like neighbours, and to about 0.03 electron. In our tests an imbalance of under 0.2 electron followed the gradient poorly.", "The remaining notes are on the crystal's structure and ground state.", "Another structure of this formula, one from the Materials Project in space group C2/m, lies 88 meV per atom below the crystal."]}, "run_times": {"this_property": ["r²SCAN+rVV10 single point with electric field gradients (6 atoms, 224 k-points, 800 eV cutoff): 36 s on 16 vCPUs (AMD EPYC).", "r²SCAN+rVV10 single point (6 atoms, 224 k-points): 19 s on 16 vCPUs (AMD EPYC).", "Together these used 15 vCPU-minutes."]}}